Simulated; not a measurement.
{"material": "Hf0.25Zr0.75O2 with Gd on 12.5% of the cation sites and compensating vacancies on 3.12% of the O sites, stress-free", "wanted": "its permittivity, stiffness and piezoelectric constants", "series": ["Fluorite oxides with 4 Gd on cation sites and 2 anion vacancies, in a cell of 32 formula units, stress-free: the host changes", "Hf0.25Zr0.75O2 with 4 X on cation sites and 2 anion vacancies, in a cell of 32 formula units, stress-free: the element X changes", "Hf0.25Zr0.75O2 with 2n Gd on cation sites and n anion vacancies, in a cell of 32 formula units, stress-free: the number n changes"], "method": "Plane-wave PAW DFT in our DFT code, at 0 K, in a neutral periodic cell of 32 formula units, Zr21Hf7Gd4O62, with a smooth cutoff centred at 570 eV (510 in HSE06). Structures were searched with the learned potential PET-MAD, and relaxed on the forces of r²SCAN+rVV10. The cations are in one fixed quasi-random arrangement. Vacancies and guest anions are on the lowest sites that a search of each stress-free phase found. The search for the tetragonal phase leans against forms in which Hf and Zr lose their eighth bond, so such a form can lie lower. The cell's edges are relaxed and its angles held, but for the monoclinic one. The 4f shell of Gd is held in the core. Values in r²SCAN, PBEsol, LDA and HSE06 are each relaxed again in that functional, on its own lattice. Gaps are between the last filled and the first empty level on four k-points that include Γ, after a search for lower electronic states. Optical permittivities and Born charges are by perturbation theory, on k-points that our DFT code refines. The ions' harmonic response, the stiffness and the Berry phases are by finite differences on the k-point (¼, ¼, ¼), and in HSE06 on those four points.", "definitions": "Permittivities are relative and at fixed strain, stiffnesses are at fixed field, and piezoelectric constants are the proper ones. All are those of one domain, with no part from moving walls, hopping defects or a change of phase. Axes 1, 2 and 3 are x, y and z, which lie along or near each cell's a, b and c. In the polar phase a is the long axis, and c points along the polarisation as counted from the fluorite structure. The tetragonal phase has a cell like the fluorite's, and its fourfold axis is that of its largest shift, which is usually a. d33f is along c, with the plane across it clamped. A mean is a third of the trace. The effective polar frequency is that at which one vibration with all the Born charges' strength would give the ions' part of the permittivity. The shifts are means along axis 3, for a field or a strain along it, and linearity is tested only there. Coordinations are Hoppe's effective ones.", "known_errors": ["Mean errors of r²SCAN+rVV10 against measurements at room temperature, with marks that were set beforehand: monoclinic and polar fluorites' static permittivity, 17% on 4 values (mark 25%); bulk yttria-stabilised zirconia's static permittivity, 21% on 4 values (mark 20%) and 44% on 1 change with doping, which misses; doped tetragonal and cubic films' static permittivity, 41% on 6 values (mark 25%), which misses; yttria-stabilised zirconia's optical permittivity, 9% on 1 value (mark 10%).", "For HfO2 and its alloys alone, the sizes were off by these amounts: static permittivity −31 to +145% (8 values).", "For ZrO2 and its alloys alone, the sizes were off by these amounts: static permittivity −11 to +27% (6 values); optical permittivity +9% (1 value).", "Laboratories differ by up to about half on these permittivities. Stiffnesses, piezoelectric constants, strained films and uncompensated vacancies weren't checked against measurements.", "Against denser k-meshes, in one or two doped cells, the semilocal permittivities, stiffnesses and e33 moved by 0.2% at most, and the shears' e by under 2%, but the one k-point splits tetragonal HfO2's two equal principal values by up to 6%.", "In 16 polar cells VASP, along our DFT code's patterns of shifts, differed on average by 2.9% in the ions' part of ε33, 3.7% in e33 and 0.6% in C33.", "In 3 doped hafnias, the standard deviation between two or three quasi-random arrangements was 0 to 2% in the monoclinic phase's mean static permittivity, 1 to 5% in the polar one's, 18 to 39% in the tetragonal one's and 7 to 43% in e33.", "In 5 doped zirconias, the standard deviation between two or three quasi-random arrangements was 0 to 1% in the monoclinic phase's mean static permittivity, 1 to 10% in the polar one's, 2 to 7% in the tetragonal one's and 3 to 32% in e33."], "doubts": ["Some of these results are doubtful; see the notes after them."], "phases": {"polar orthorhombic (Pca2₁)": {"mean_static_permittivity": {"r²SCAN+rVV10": 29.3, "r²SCAN": 29.9, "PBEsol": 30.8, "HSE06": 29.2}, "static_permittivity_11_22_33": {"r²SCAN+rVV10": [22.6, 31.3, 34.0], "r²SCAN": [22.4, 32.5, 34.9], "PBEsol": [23.7, 33.3, 35.4], "HSE06": [21.6, 31.6, 34.5]}, "mean_optical_permittivity": {"r²SCAN+rVV10": 4.84, "r²SCAN": 4.82, "PBEsol": 5.27, "HSE06": 4.49}, "e33_C_per_m2": {"r²SCAN+rVV10": -1.14, "r²SCAN": -0.76, "PBEsol": -0.79, "HSE06": -0.63}, "e31_C_per_m2": {"r²SCAN+rVV10": -1.48, "r²SCAN": -1.34, "PBEsol": -1.03, "HSE06": -1.15}, "e32_C_per_m2": {"r²SCAN+rVV10": -1.06, "r²SCAN": -1.04, "PBEsol": -0.94, "HSE06": -0.88}, "e15_C_per_m2": {"r²SCAN+rVV10": 0.05, "r²SCAN": 0.04, "PBEsol": 0.02, "HSE06": 0.06}, "e24_C_per_m2": {"r²SCAN+rVV10": 0.78, "r²SCAN": 0.9, "PBEsol": 0.93, "HSE06": 0.92}, "d33_pm_per_V": {"r²SCAN+rVV10": -1.7, "r²SCAN": -0.1, "PBEsol": -0.5, "HSE06": 0.3}, "d31_pm_per_V": {"r²SCAN+rVV10": -4.5, "r²SCAN": -5.0, "PBEsol": -3.2, "HSE06": -4.6}, "d32_pm_per_V": {"r²SCAN+rVV10": -1.4, "r²SCAN": -2.7, "PBEsol": -2.5, "HSE06": -2.7}, "d15_pm_per_V": {"r²SCAN+rVV10": -0.5, "r²SCAN": -1.6, "PBEsol": -2.3, "HSE06": -0.8}, "d24_pm_per_V": {"r²SCAN+rVV10": 13.5, "r²SCAN": 16.3, "PBEsol": 17.1, "HSE06": 16.9}, "d33f_pm_per_V": {"r²SCAN+rVV10": -3.51, "r²SCAN": -2.32, "PBEsol": -2.43, "HSE06": -1.79}, "C11_C22_C33_GPa": {"r²SCAN+rVV10": [306, 387, 369], "r²SCAN": [290, 378, 373], "PBEsol": [303, 371, 362], "HSE06": [285, 384, 381]}, "C23_C13_C12_GPa": {"r²SCAN+rVV10": [125, 85, 110], "r²SCAN": [124, 84, 101], "PBEsol": [124, 90, 108], "HSE06": [123, 80, 97]}, "C44_C55_C66_GPa": {"r²SCAN+rVV10": [54, 54, 65], "r²SCAN": [49, 44, 60], "PBEsol": [49, 46, 60], "HSE06": [47, 41, 58]}, "Hill_bulk_and_shear_moduli_GPa": {"r²SCAN+rVV10": [186, 77], "r²SCAN": [181, 69], "PBEsol": [185, 70], "HSE06": [179, 65]}, "gap_eV": {"r²SCAN+rVV10": 4.1, "r²SCAN": 4.1, "PBEsol": 3.59, "HSE06": 5.21}, "lattice_constants_A": {"r²SCAN+rVV10": [5.249, 5.125, 5.127], "r²SCAN": [5.271, 5.136, 5.141], "PBEsol": [5.238, 5.114, 5.117], "HSE06": [5.261, 5.126, 5.131]}, "no_value": {"LDA": "It distorted past our own limits for counting it as that phase, or changed its variant. It ended 0.30 Å rms from the pure polar phase, with 6 atoms over 0.7 Å from its sites, and 39% of the way to the tetragonal phase."}, "what_explains_them_in_r²SCAN+rVV10": {"volume_per_cation_site_A3": 34.48, "density_g_per_cm3": 7.203, "by_element": {"Gd": {"coordination": 7.1, "bond_A": 2.328, "bader_charge_e": 2.21, "mean_born_charge_e": 4.05, "shift_against_O_pm_per_MV_per_cm": 3.6, "shift_against_O_pm_per_percent_of_strain": -5.77}, "Zr": {"coordination": 6.4, "bond_A": 2.139, "bader_charge_e": 2.68, "mean_born_charge_e": 5.32, "shift_against_O_pm_per_MV_per_cm": 2.23, "shift_against_O_pm_per_percent_of_strain": -2.31}, "Hf": {"coordination": 6.6, "bond_A": 2.131, "bader_charge_e": 2.72, "mean_born_charge_e": 5.17, "shift_against_O_pm_per_MV_per_cm": 3.23, "shift_against_O_pm_per_percent_of_strain": -4.34}, "O": {"coordination": 3.3, "bond_A": 2.153, "bader_charge_e": -1.36, "mean_born_charge_e": -2.65}}, "largest_shear_stress_that_the_held_shape_leaves_GPa": 0.9, "anions'_mean_polar_shift_A": 0.181, "vacancies'_and_guest_anions'_sites": [{"what": "anion vacancy", "bonded_sites": ["Hf", "Zr", "Zr"], "nearest_dopant_A": 4.5, "nearest_vacancy_A": 5.2}, {"what": "anion vacancy", "bonded_sites": ["Zr", "Zr", "Zr"], "nearest_dopant_A": 4.2, "nearest_vacancy_A": 5.2}], "effective_polar_frequency_per_cm": 260, "ions'_part_of_the_permittivity_33": {"linear": 29.2, "between fields of ±1 MV/cm": 55.5}, "with_the_ions_clamped": {"e33_C_per_m2": 0.41, "C33_GPa": 428}, "ions'_part_of_e33_C_per_m2": {"linear": -1.55, "between strains of ±0.5%": -5.68}}}, "tetragonal (P4₂/nmc)": {"mean_static_permittivity": {"r²SCAN+rVV10": 34.2, "r²SCAN": 35.7, "PBEsol": 35.6, "LDA": 35.4, "HSE06": 36.1}, "static_permittivity's_principal_values": {"r²SCAN+rVV10": [28.6, 35.3, 38.8], "r²SCAN": [28.2, 36.4, 42.5], "PBEsol": [30.3, 36.6, 39.8], "LDA": [28.3, 35.6, 42.3], "HSE06": [27.8, 35.1, 45.3]}, "mean_optical_permittivity": {"r²SCAN+rVV10": 4.89, "r²SCAN": 4.86, "PBEsol": 5.32, "LDA": 5.34, "HSE06": 4.55}, "Hill_bulk_and_shear_moduli_GPa": {"r²SCAN+rVV10": [191, 54]}, "gap_eV": {"r²SCAN+rVV10": 4.44, "r²SCAN": 4.45, "PBEsol": 3.92, "LDA": 3.94, "HSE06": 5.62}, "lattice_constants_A": {"r²SCAN+rVV10": [5.136, 5.134, 5.16], "r²SCAN": [5.149, 5.146, 5.18], "PBEsol": [5.124, 5.122, 5.146], "LDA": [5.081, 5.078, 5.096], "HSE06": [5.137, 5.134, 5.164]}, "share_of_Hf_and_Zr_with_eight_bonds_of_those_that_vacancies_allow": {"r²SCAN+rVV10": 0.76, "r²SCAN": 0.67, "PBEsol": 0.71, "LDA": 0.86, "HSE06": 0.67}, "what_explains_them_in_r²SCAN+rVV10": {"volume_per_cation_site_A3": 34.01, "density_g_per_cm3": 7.302, "by_element": {"Gd": {"coordination": 7.8, "bond_A": 2.362, "bader_charge_e": 2.22, "mean_born_charge_e": 4.05, "shift_against_O_pm_per_MV_per_cm": 0.73}, "Zr": {"coordination": 6.7, "bond_A": 2.153, "bader_charge_e": 2.69, "mean_born_charge_e": 5.37, "shift_against_O_pm_per_MV_per_cm": 1.05}, "Hf": {"coordination": 6.6, "bond_A": 2.133, "bader_charge_e": 2.73, "mean_born_charge_e": 5.26, "shift_against_O_pm_per_MV_per_cm": 1.16}, "O": {"coordination": 3.4, "bond_A": 2.167, "bader_charge_e": -1.36, "mean_born_charge_e": -2.67}}, "largest_shear_stress_that_the_held_shape_leaves_GPa": 0.5, "anions'_mean_tetragonal_shift_along_a_b_c_A": [0.08, 0.1, 0.16], "vacancies'_and_guest_anions'_sites": [{"what": "anion vacancy", "bonded_sites": ["Zr", "Zr", "Zr", "Zr"], "nearest_dopant_A": 4.2, "nearest_vacancy_A": 6.3}, {"what": "anion vacancy", "bonded_sites": ["Hf", "Zr", "Zr", "Zr"], "nearest_dopant_A": 4.2, "nearest_vacancy_A": 6.3}], "effective_polar_frequency_per_cm": 240, "ions'_part_of_the_permittivity_33": {"linear": 25.3, "between fields of ±1 MV/cm": 25.4}}}, "monoclinic (P2₁/c)": {"mean_static_permittivity": {"r²SCAN+rVV10": 19.0, "r²SCAN": 19.5, "PBEsol": 19.9, "LDA": 18.7, "HSE06": 18.8}, "static_permittivity's_principal_values": {"r²SCAN+rVV10": [16.2, 19.6, 21.1], "r²SCAN": [16.7, 20.0, 21.6], "PBEsol": [17.1, 20.4, 22.2], "LDA": [16.1, 19.3, 20.9], "HSE06": [16.4, 19.2, 20.8]}, "mean_optical_permittivity": {"r²SCAN+rVV10": 4.68, "r²SCAN": 4.65, "PBEsol": 5.07, "LDA": 5.07, "HSE06": 4.34}, "Hill_bulk_and_shear_moduli_GPa": {"r²SCAN+rVV10": [180, 86]}, "gap_eV": {"r²SCAN+rVV10": 4.06, "r²SCAN": 4.09, "PBEsol": 3.6, "LDA": 3.57, "HSE06": 5.21}, "lattice_constants_A": {"r²SCAN+rVV10": [5.324, 5.175, 5.239], "r²SCAN": [5.351, 5.195, 5.244], "PBEsol": [5.323, 5.173, 5.226], "LDA": [5.27, 5.13, 5.19], "HSE06": [5.348, 5.194, 5.227]}, "what_explains_them_in_r²SCAN+rVV10": {"angles_deg": [90.0, 90.0, 98.7], "volume_per_cation_site_A3": 35.67, "density_g_per_cm3": 6.963, "by_element": {"Gd": {"coordination": 6.7, "bond_A": 2.311, "bader_charge_e": 2.2, "mean_born_charge_e": 4.0, "shift_against_O_pm_per_MV_per_cm": 0.57}, "Zr": {"coordination": 6.5, "bond_A": 2.136, "bader_charge_e": 2.67, "mean_born_charge_e": 5.2, "shift_against_O_pm_per_MV_per_cm": 0.59}, "Hf": {"coordination": 6.5, "bond_A": 2.122, "bader_charge_e": 2.72, "mean_born_charge_e": 5.18, "shift_against_O_pm_per_MV_per_cm": 0.56}, "O": {"coordination": 3.4, "bond_A": 2.146, "bader_charge_e": -1.35, "mean_born_charge_e": -2.6}}, "largest_shear_stress_that_the_held_shape_leaves_GPa": 0.4, "vacancies'_and_guest_anions'_sites": [{"what": "anion vacancy", "bonded_sites": ["Gd", "Zr", "Zr"], "nearest_dopant_A": 2.1, "nearest_vacancy_A": 5.5}, {"what": "anion vacancy", "bonded_sites": ["Hf", "Zr", "Zr"], "nearest_dopant_A": 3.6, "nearest_vacancy_A": 5.5}], "effective_polar_frequency_per_cm": 334, "ions'_part_of_the_permittivity_33": {"linear": 14.8, "between fields of ±1 MV/cm": 14.9}}}}, "changes": {"from": "Hf0.25Zr0.75O2, stress-free", "the polar phase's mean static permittivity": {"r²SCAN+rVV10": 5.4, "r²SCAN": 5.2, "PBEsol": 5.5, "HSE06": 5.5, "methods_agree_on_the_sign": "yes"}, "the polar phase's e33, in C/m²": {"r²SCAN+rVV10": 0.45, "r²SCAN": 0.67, "PBEsol": 0.71, "HSE06": 0.75, "methods_agree_on_the_sign": "yes"}, "the polar phase's d33 with its plane clamped, in pm/V": {"r²SCAN+rVV10": 0.64, "r²SCAN": 1.37, "PBEsol": 1.62, "HSE06": 1.64, "methods_agree_on_the_sign": "yes"}, "the tetragonal phase's mean static permittivity": {"r²SCAN+rVV10": -19.3, "r²SCAN": -29.5, "PBEsol": -21.0, "LDA": -7.4, "HSE06": -20.8, "methods_agree_on_the_sign": "yes"}, "the monoclinic phase's mean static permittivity": {"r²SCAN+rVV10": -0.1, "r²SCAN": 0.0, "PBEsol": -0.1, "LDA": -0.3, "HSE06": 0.1, "methods_agree_on_the_sign": "too close to tell"}}, "r²SCAN+rVV10_structure_of_the_polar_phase": {"cell_A": [[10.498, 0.0, 0.0], [0.0, 10.25, 0.0], [0.0, 0.0, 10.254]], "fractional_positions": {"Gd": "0.9916 0.0072 0.9919; 0.7619 0.4895 0.7525; 0.4892 0.4882 0.4994; 0.4946 0.2460 0.2487", "Zr": "0.0135 0.9933 0.5024; 0.0143 0.7541 0.7449; 0.9868 0.4949 0.0011; 0.9859 0.4899 0.4962; 0.0223 0.2608 0.7503; 0.9944 0.2490 0.2559; 0.7536 0.9918 0.7555; 0.7601 0.9857 0.2556; 0.7349 0.7602 0.0000; 0.7420 0.7513 0.4976; 0.7606 0.4956 0.2467; 0.7352 0.2652 0.0117; 0.4848 0.9946 0.0021; 0.5142 0.9937 0.4967; 0.5212 0.2545 0.7575; 0.2545 0.9880 0.7618; 0.2406 0.7485 0.4946; 0.2647 0.4922 0.7547; 0.2605 0.5013 0.2412; 0.2341 0.2662 0.0111; 0.2348 0.2600 0.4859", "Hf": "0.0093 0.7595 0.2458; 0.7345 0.2595 0.4861; 0.5177 0.7588 0.7484; 0.5112 0.7552 0.2459; 0.4843 0.4963 0.9974; 0.2601 0.9890 0.2600; 0.2326 0.7599 0.0006", "O": "0.8574 0.8609 0.8693; 0.8958 0.8774 0.6174; 0.8699 0.8652 0.3714; 0.8797 0.8602 0.1263; 0.9391 0.5960 0.8279; 0.8253 0.5906 0.5657; 0.9285 0.5985 0.3210; 0.8178 0.5953 0.0690; 0.8782 0.3429 0.8823; 0.8928 0.3354 0.6120; 0.8592 0.3688 0.3704; 0.8847 0.3692 0.1276; 0.9225 0.0940 0.7756; 0.8920 0.1240 0.4112; 0.8385 0.1244 0.1346; 0.6076 0.9000 0.8745; 0.6517 0.8823 0.6242; 0.6141 0.8773 0.3753; 0.6350 0.8941 0.1275; 0.6743 0.6702 0.8313; 0.5753 0.6654 0.5822; 0.6747 0.6529 0.3269; 0.5671 0.6597 0.0758; 0.6111 0.3853 0.8825; 0.6339 0.3684 0.6238; 0.6267 0.3776 0.3710; 0.6309 0.3984 0.1220; 0.6845 0.1519 0.8494; 0.6168 0.1250 0.6107; 0.6466 0.1205 0.3601; 0.5854 0.1440 0.0781; 0.3612 0.8552 0.8759; 0.3983 0.8991 0.6295; 0.3676 0.8600 0.3721; 0.3841 0.8644 0.1252; 0.4354 0.5909 0.8201; 0.3177 0.5983 0.5870; 0.4212 0.6024 0.3160; 0.3197 0.6013 0.0684; 0.3658 0.3589 0.8720; 0.3803 0.3163 0.6207; 0.3466 0.3704 0.3656; 0.3780 0.3724 0.1147; 0.4174 0.0976 0.8338; 0.3795 0.1131 0.4085; 0.3365 0.1124 0.1201; 0.1170 0.8820 0.8685; 0.1520 0.8778 0.6243; 0.1140 0.8829 0.3767; 0.1409 0.8938 0.1305; 0.1821 0.6519 0.8299; 0.0683 0.6549 0.5730; 0.1729 0.6544 0.3283; 0.0682 0.6629 0.0766; 0.1214 0.3904 0.8763; 0.1351 0.3913 0.6219; 0.1053 0.3773 0.3735; 0.1298 0.4029 0.1238; 0.1645 0.1390 0.8636; 0.1304 0.1281 0.6096; 0.1397 0.1282 0.3496; 0.0841 0.1668 0.1028"}}, "notes_on_the_results": {"doubts": ["In every method the polar cell lies 38 to 42% of the way from the pure phase to the tetragonal phase, so its piezoelectric constants can be far from an undistorted one's.", "Of two searches for the stress-free polar phase, before any neutral vacancy was added, the less distorted cell was kept, which lay 38% of the way to another phase or variant. The other, at 43%, was 27 meV per formula unit lower in r²SCAN+rVV10.", "The polar phase's softest strain has a modulus of 41 GPa in r²SCAN+rVV10, 27 GPa in r²SCAN, 30 GPa in PBEsol and 21 GPa in HSE06, so the constants d that involve it are uncertain.", "The polar phase's ions don't respond linearly to fields of ±1 MV/cm in r²SCAN+rVV10, so its linear values may hold only for much smaller ones.", "The polar phase's ions don't respond linearly to strains of ±0.5% in r²SCAN+rVV10, so its linear values may hold only for much smaller ones.", "The methods disagree widely on the polar phase's e33, in C/m²: from -1.14 to -0.63.", "In r²SCAN+rVV10, r²SCAN, PBEsol and HSE06 the tetragonal cell has distorted with the cell's own period, and only 67 to 76% of the Hf and Zr that could have eight bonds keep them. That can halve its permittivity.", "The tetragonal phase's atoms moved further after its cell was relaxed, which leaves a stress of 0.4 GPa in LDA."]}, "run_times": ["one phase's search with PET-MAD, and its r²SCAN+rVV10 relaxations in our DFT code, 6 runs (94 atoms): 808 to 4,989 s each on 8 vCPUs (AMD EPYC, Intel Xeon).", "r²SCAN+rVV10 relaxations and responses to fields and strains, for 3 phases, in our DFT code (94 atoms): 7,863 s on 16 vCPUs (Intel Xeon).", "the phases relaxed again in r²SCAN, in our DFT code, with steps from PET-MAD (94 atoms): 580 s on 8 vCPUs (Intel Xeon).", "r²SCAN relaxations and responses to fields and strains, for 3 phases, in our DFT code (94 atoms): 1,497 s on 16 vCPUs (AMD EPYC).", "the phases relaxed again in PBEsol, in our DFT code, with steps from PET-MAD (94 atoms): 168 s on 8 vCPUs (AMD EPYC).", "PBEsol relaxations and responses to fields and strains, for 3 phases, in our DFT code (94 atoms): 1,180 s on 16 vCPUs (AMD EPYC).", "the phases relaxed again in LDA, in our DFT code, with steps from PET-MAD (94 atoms): 159 s on 8 vCPUs (AMD EPYC).", "LDA relaxations and responses to fields and strains, for 2 phases, in our DFT code (94 atoms): 490 s on 16 vCPUs (AMD EPYC).", "HSE06 relaxations and responses to fields and strains, for 3 phases, in our DFT code (94 atoms): 469 s on one H100."]}